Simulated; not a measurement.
{"formula": "ScZr2N2", "space_group": "Immm", "property": "surface energy and work function", "of": {"face": "(0 0 1)", "termination": "half a plane of Sc, with N at 1.60 Å beneath it as cut"}, "method": {"name": "r²SCAN on a slab", "program": "dft", "known_error": "In our r²SCAN tests, work functions were 0.2 eV too low on average and up to 0.7 (37 faces of 16 crystals), and five elements' mean surface energies within 21% of measurement; compounds' are untested."}, "notes": ["The surface stress is rough: in our test on one face of a metal, it went from 0.8 to 1.9 N/m with the mesh and the thickness.", "The cut leaves half of one plane on each side, and a face that ends in a whole plane can have very different values.", "The cut breaks 33.7 Sc–Zr (3.12 to 3.31 Å), 13.5 Sc–N (2.29 Å), 6.7 Sc–Sc (3.28 Å) and 6.7 Zr–Zr (3.54 Å) bonds per nm², for the two new faces together.", "The slab is bare and stoichiometric. A learned potential (PET-OMat) chose its cut and starting positions, from which r²SCAN relaxed it. A reconstruction may have been missed, and no other thickness was tried."], "values": {"surface_energy_J_per_m2": 1.92, "work_function_eV": 2.68, "tensile_surface_stress_averaged_over_directions_N_per_m": 0.3, "outer_atoms_move_out_from_slab_middle_A": {"Sc": -0.22}}, "structure": {"cell": {"a": 3.275, "b": 4.529, "c": 9.784}, "sites": [["Sc", "2a", 0, 0, 0], ["Zr", "4i", 0, 0, 0.319], ["N", "4j", 0.5, 0, 0.1635]], "relaxed_in": "r²SCAN", "starting_structure": "a calculated one from the Alexandria database", "slab": {"atoms": 30, "thickness_A": 14.7, "surface_cell": {"a": 4.53, "b": 6.55, "gamma": 90.0}}}, "ground_state": {"method": "r²SCAN", "program": "dft", "energy_above_hull_meV_per_atom": 107, "magnetic_order": "none"}, "notes_on_the_results": {"notes": ["Another cut of this face gives 2.05 J/m², as the mean of its two sides."]}, "run_times": {"this_property": ["The learned potential PET-OMat, first guess at the structure, which DFT may not use (5 atoms): 12 s on 4 vCPUs (Intel Xeon).", "The learned potential PET-OMat, screening and relaxations of candidate slabs, 3 runs (at most 112 atoms): from 28 s (1 face) to 94 s (14 faces) on 16 vCPUs, summing to 2.6 min.", "r²SCAN relaxation in a fixed cell (30 atoms, 64 k-points, cell with vacuum, 6 steps): 41 s on 16 vCPUs (AMD EPYC).", "r²SCAN single point, 3 runs: from 30 s (5 atoms, 4,176 k-points) to 2.7 min (30 atoms, 144 k-points, cell with vacuum) on 4 vCPUs, summing to 4.4 min.", "r²SCAN relaxation in a fixed cell, 3 runs (cell with vacuum): from 23 s (15 atoms, 88 k-points, 5 steps) to 39 s (30 atoms, 48 k-points, 7 steps) on 16 vCPUs (AMD EPYC), summing to 92 s.", "r²SCAN single point, 3 runs (cell with vacuum): from 14 s (15 atoms, 204 k-points) to 38 s (30 atoms, 108 k-points) on 16 vCPUs (AMD EPYC), summing to 89 s.", "r²SCAN single point, 2 runs (5 atoms): 64 s (2,720 k-points) and 69 s (2,856 k-points) on 4 vCPUs (AMD EPYC).", "Together these used 2.1 vCPU-hours.", "These runs were for 4 cuts of its faces together."]}}